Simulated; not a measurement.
{"formula": "MnPt6Zn", "space_group": "P4/mmm", "property": "plasma frequency and Fermi velocity", "method": {"name": "r²SCAN", "program": "The DFT code and BoltzTraP2 26.3.1", "known_error": "In our tests on 28 metals, its plasma frequencies missed the measured ones by 13% in the median and were mostly too high, most of all in the magnets Fe and FeSn, at 1.7 and 2.6 times the measured."}, "notes": ["BoltzTraP2 interpolated the bands from 1092 irreducible k-points. The sums over the Fermi surface are at 300 K, without spin–orbit coupling. The plasma frequency is Drude's, unscreened. All electrons are taken to have one mean free path λ, which isn't calculated. Correlations that make electrons heavier are left out.", "These are the figures of the magnetic order that is given, and can change much with that order.", "The remaining notes are on the crystal's structure and ground state.", "r²SCAN can give a metal moments that are too large, or that the real one lacks, and can choose the wrong order."], "structure": {"cell": {"a": 3.905, "c": 7.785}, "sites": [["Mn", "1a", 0, 0, 0], ["Pt", "1c", 0.5, 0.5, 0], ["Pt", "1d", 0.5, 0.5, 0.5], ["Pt", "4i", 0, 0.5, 0.2507], ["Zn", "1b", 0, 0, 0.5]], "relaxed_in": "r²SCAN", "starting_structure": "a calculated one from the Alexandria database"}, "values": {"plasma_frequency_eV": 5.68, "rms_fermi_velocity_1e5_m_per_s": 4.98, "resistivity_times_mean_free_path_1e-16_ohm_m2": 8.34, "lowest_plasma_frequency_eV": 5.68, "highest_plasma_frequency_eV": 5.69, "resistivity_times_mean_free_path_along_best_axis_1e-16_ohm_m2": 8.33, "resistivity_times_mean_free_path_along_worst_axis_1e-16_ohm_m2": 8.36, "spin_polarisation_of_current_percent": 12}, "ground_state": {"method": "r²SCAN", "program": "dft", "energy_above_hull_meV_per_atom": 0, "magnetic_order": "ferromagnetic"}, "notes_on_the_results": {"notes": ["The plasma frequency is 5.68 eV in the ab plane and 5.69 along c, with a root mean square of 5.68.", "The resistivity times λ is 8.33 × 10⁻¹⁶ Ω m² in the ab plane and 8.36 along c, with a harmonic mean of 8.34.", "The mean plasma frequency is 4.26 eV for the majority spin and 3.76 eV for the minority spin, which add in squares. In these sums the two spins have 0.41 and 0.33 states per eV and atom, with root-mean-square velocities of 5.04 and 4.92 × 10⁵ m/s. With one relaxation time, the current's spin polarisation is 12%, in favour of the majority spin."]}, "run_times": {"this_property": ["r²SCAN single point with band energies, 8 runs (8 atoms, 810 k-points, spin-polarised): from 13 s (bands at 72 k-points) to 29 s (bands at 546 k-points) on 16 vCPUs (AMD EPYC), summing to 3.2 min.", "BoltzTraP2, band interpolation and Boltzmann transport, 4 runs (8 atoms, 15 bands): from 14 s (72 irreducible k-points) to 23 s (405 irreducible k-points) on 4 vCPUs, summing to 79 s.", "Together these used 56 vCPU-minutes."]}}